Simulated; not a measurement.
{"property": "adsorption energy", "adsorbate": "SiH2I2", "adsorbate_name": "diiodosilane", "adsorbate_formula": "H2I2Si", "surface": "amorphous SiO₂ with 4.1 OH per nm²", "series": ["Adsorption of the disubstituted silanes, SiH2X2, on amorphous SiO₂ with 4.1 OH per nm², changing the group X", "Adsorption of SiH2I2 on hydroxylated amorphous oxides, changing the oxide", "Adsorption of SiH2I2 on hydroxylated SiO₂, changing its form and face", "Adsorption of SiH2I2 on the metals, nitrides and oxides that meet in selective deposition, changing the surface", "Adsorption of SiH2I2 on amorphous SiO₂, changing how the surface is ended"], "definition": "The energy of the slab with one adsorbate, less those of the relaxed clean slab and the free adsorbate, so that a negative one means binding. It has no zero-point, thermal or spin–orbit term.", "method": "Plane-wave PAW DFT, with a dipole correction and Gaussian smearing of 0.01 eV, extrapolated to none. r²SCAN+rVV10 relaxed the slabs at a cutoff of 570 eV with the Γ point. rev-vdW-DF2, RPBE-D3, HSE06-D3 and ωB97M-V are self-consistent single points on those structures, at 510 eV (570 for ωB97M-V). D3 is the dftd3 library's, with zero damping for RPBE and Becke–Johnson damping for HSE06. The free adsorbate is in a box, at Γ. The DFT code's cutoffs are the middle of a smooth edge, and its single points have its search for lower electronic states. The slab's runs have no spin, and that with the adsorbate was tested for a magnetic state.", "slab": "The slab was cut from a glass that the learned potential PET-MAD-S 1.6 quenched from the melt, and that r²SCAN+rVV10 relaxed to zero stress. Its lower part is held, and the cut bonds there are capped with H or OH. That potential chose which silanols to condense, and annealed the top, and r²SCAN+rVV10 then chose among several forms. Its cell has 60 O, 29 Si and 12 H, and one adsorbate on one side, which is 0.69 per nm².", "search": "The learned potential PET-MAD with D3 proposed poses from 80 starts and 48 further moves. DFT took a few steps in 10 trials, and went on to relax 4. The search was for the whole molecule, and didn't look for its reactions, whose products may lie much lower. Starts were put in contact, so a barrier may lie between the gas and a structure here.", "known_errors": "Against 14 measured energies of small molecules on hydroxylated silica, r²SCAN+rVV10 failed our check. It missed them by 0.51 eV on average (95% of their mean), mostly binding too strongly, and changes between like cases by 0.30 eV (326%). The other methods' errors in the energies were 83% in rev-vdW-DF2, 78% in RPBE-D3, 101% in HSE06-D3 and 93% in ωB97M-V. All but one of those cases set a powder against the best site of a small patch of glass, which has deep hollows and strained Si. They leave out additions across a Si–O bond, by a rule made after the first results. On quartz, the one crystal, r²SCAN+rVV10's error was 5%. None of those adsorbates had I or Si. In 76 adsorptions of molecules on silicon and, less often, its oxide and nitride, mostly weak ones, the mean differences from our values corrected to CCSD(T) were 8% (0.05 eV) for r²SCAN+rVV10, 10% for rev-vdW-DF2, 12% for ωB97M-V, 15% for RPBE-D3 and 17% for HSE06-D3. In 70 random cases, two searches that were at least as thorough as this one differed by over 0.05 eV in five (by up to 1.2 eV, or about 50%), and in a sixth only one of them found a minimum with the molecule whole. So a lower structure is missed in a few per cent or more. In 25 cases, 1.3 to 2 times the area moved the energy by 0.02 eV on average (1%), and 0.19 at most. In 27 cases on nine crystalline faces, a slab half as thick again moved it by 0.01 eV on average (1%) and 0.08 at most, but on rutile TiO₂(110) the thickness moved it by up to 0.3 eV (12%). ", "notes": ["This is one patch of 1.5 nm² of one glass, whose sites differ from each other and from other patches'. It has strained small rings, and hollows about 5 Å deep.", "The energies here count from a higher, metastable form."], "adsorption_energy_eV": {"r²SCAN+rVV10": -0.7, "rev-vdW-DF2": -0.68, "RPBE-D3": -0.71, "HSE06-D3": -0.96, "ωB97M-V": -0.75}, "agreement": "The 5 functionals agree on the sign. They span 0.28 eV, or 40% of r²SCAN+rVV10's value.", "log10_of_the_desorption_rate_per_s": {"about": "Only an estimate, which takes the binding energy for the barrier. Its prefactor of 1e16 per second is assumed, and could be off by two or three powers of ten. Each 0.1 eV of error in the energy is about another, and r²SCAN+rVV10 mostly binds too strongly, so the true rate is probably higher, and may lie outside the range. A reaction may come first.", "150 °C": {"r²SCAN+rVV10": 8, "range_over_the_functionals": [5, 8]}, "300 °C": {"r²SCAN+rVV10": 10, "range_over_the_functionals": [8, 10]}}, "in_r²SCAN+rVV10": {"geometry": {"about": "A bond here is a distance within 0.4 Å of the sum of two covalent radii, or 0.3 Å with H.", "binding": "No atom of it is within bonding distance of the surface. It accepts 2 hydrogen bonds.", "hydrogen_bonds_ang": [{"surface O–H···I": 2.62}, {"surface O–H···I": 2.83}], "height_of_its_lowest_I_over_the_outermost_O_ang": -0.93, "its_most_changed_bonds_free_and_adsorbed_ang": {"I–Si": [[2.435, 2.489], [2.435, 2.421]], "Si–H": [[1.475, 1.471], [1.475, 1.474]]}, "largest_move_in_the_slab_but_for_H_ang": {"O": 0.26}, "shortest_distance_to_its_periodic_images_ang": 9.12}, "parts_of_the_energy_eV": {"straining_the_slab": 0.09, "straining_the_adsorbate": 0.03, "joining_the_two_in_those_shapes": -0.82}, "rVV10's_term_within_the_whole_eV": -0.39, "bader_charges_e": {"net_on_the_adsorbate's_atoms": 0.09, "at_its_closest_bonds_before_and_after": {"surface H (which had bonds to 1 O)": [0.62, 0.61], "adsorbate I (which had bonds to 1 Si)": [-0.59, -0.58]}}, "dipole_of_the_free_adsorbate_debye": 0.78, "shift_of_the_vacuum_level_on_adsorption_eV": 0.07, "vibrations": {"about": "Harmonic and unscaled. The slab is fixed. Modes against the surface are rough, and those under 100 cm⁻¹ aren't listed.", "free_per_cm": [2261, 2242, 929, 792, 664, 497, 395, 326], "adsorbed_per_cm": [2294, 2261, 907, 771, 650, 497, 384, 313], "change_of_zero_point_energy_on_adsorption_eV": 0.01}, "other_relaxed_structures": [{"binding": "No atom of it is within bonding distance of the surface. It accepts 1 hydrogen bond.", "energy_from_the_same_zero_eV": -0.67}], "structure": {"about": "In Å, from the slab's nearest atom, with z along the outward normal.", "cell_ang": [[12.048, 0.0, 0.0], [-0.184, 12.041, 0.0], [0.0, 0.0, 32.0]], "adsorbate": ["Si 3.76 -1.96 -0.22", "H 3.37 -2.75 -1.40", "H 4.68 -2.66 0.69", "I 1.69 -1.65 1.12", "I 4.66 0.19 -0.88"], "nearest_atoms_of_the_slab": ["H 0.00 0.00 0.00", "O 2.10 -2.97 -3.91", "H -0.28 -3.35 0.00", "O 7.48 -2.11 0.06", "O 6.41 -4.14 -1.18", "O 3.10 -5.29 -2.86", "Si 2.16 -4.60 -3.99", "H 7.70 -1.17 -0.06", "O 7.26 2.53 -0.78", "Si 7.58 -3.02 -1.25", "O 1.84 -0.31 -3.46", "O -0.80 0.47 -0.27", "O 2.12 2.30 -2.42", "O -0.57 -4.18 -0.39", "O 4.91 -6.21 -1.19", "Si 1.45 -1.57 -4.45", "O 8.51 0.24 -0.49"]}}, "orbital_levels_from_the_vacuum_eV": {"about": "A thin slab's edges differ from a thick crystal's, and may be those of either face. An empty level within 1.2 eV of the vacuum is left out.", "r²SCAN+rVV10": {"clean_slab_over_the_whole_zone": {"highest_filled": -8.15, "lowest_empty": -1.94}, "free_adsorbate": {"highest_filled": -6.93, "lowest_empty": -2.03}, "with_the_adsorbate_on_the_mesh": {"highest_filled": -7.23, "lowest_empty": -2.45, "shares_of_those_on_the_adsorbate": [0.88, 0.88]}}, "HSE06": {"clean_slab_over_the_whole_zone": {"highest_filled": -9.09, "lowest_empty": -1.75}, "free_adsorbate": {"highest_filled": -7.38, "lowest_empty": -1.9}, "with_the_adsorbate_on_the_mesh": {"highest_filled": -7.66, "lowest_empty": -2.2, "shares_of_those_on_the_adsorbate": [0.9, 0.86]}}}, "runs_below": "They are those on the slab with its adsorbate, and any that ran out of memory. The references' had like inputs, and are left out with their warnings. The first steps were stopped after six on purpose, which the DFT code can call a failure.", "run_times": ["search for poses with the learned potential PET-MAD-S 1.6.0 and D3 (106 atoms): 1,718 s on 16 vCPUs (AMD EPYC).", "r²SCAN+rVV10 first steps from several poses in the DFT code, 3 runs (106 atoms): 179 to 402 s each on 8 vCPUs (AMD EPYC).", "r²SCAN+rVV10 relaxation, 4 runs (106 atoms): 144 to 418 s each on 8 vCPUs (AMD EPYC, Intel Xeon).", "r²SCAN+rVV10 forces at displaced structures, for vibrations, in the DFT code (106 atoms): 1,079 s on 8 vCPUs (AMD EPYC).", "r²SCAN+rVV10 single point, 2 runs (106 atoms): 149 to 255 s each on 8 vCPUs (AMD EPYC).", "rev-vdW-DF2 and RPBE single points (106 atoms): 52 s on 8 vCPUs (AMD EPYC).", "HSE06 single point (106 atoms): 11 s on one H200.", "ωB97M-V single point (106 atoms): 21 s on one H200."]}